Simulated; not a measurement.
{"formula": "HfFeNi4", "space_group": "F-43m", "property": "electric field gradients and quadrupole couplings", "method": {"name": "r²SCAN", "program": "our DFT code", "known_error": "In our tests on 74 crystals, none a known magnet or with a U, 83 quadrupole couplings lay typically 10% from the measured ones, but small ones can be far off, and in four salts with nearly degenerate d orbitals Fe's Mössbauer splittings were mostly 1.6 to 3 times too large."}, "notes": ["The gradients are for atoms at rest. Vzz is the tensor's principal value of largest size. A coupling is the size of eQVzz/h, for the isotope's tabulated quadrupole moment Q (Stone, IAEA, INDC(NDS)-0833, 2021).", "Spin–orbit coupling is left out, which can move the gradients at and beside Hf. In our tests it moved some heavy elements' by next to nothing, and Bi's in Bi₂Se₃ by over half.", "The gradient at Ni is less sure than the known error says. In our repeats of gradients over 0.3 × 10²¹ V/m² that passed our other checks, our DFT code's and VASP's sizes differed by over a quarter at 17 of 48 sites of Ni and 12 of 44 of Ir, against 4% of all others.", "The gradients are those of the magnetic state, whose order, uneven filling of the orbitals or slight distortion can give a site a gradient or an asymmetry that the structure's symmetry forbids. Where it makes a site's atoms differ, the largest is given. An NQR line leaves out the hyperfine field of that order, which would split it.", "The remaining notes are on the crystal's structure and ground state.", "r²SCAN puts the magnetic metals Cr, Fe and Co too low in energy beside many of their compounds, so one that has been made can seem unstable, most of all where that element is among its competing phases.", "r²SCAN can give a metal moments that are too large, or that the real one lacks, and can choose the wrong order."], "values": {"sites": {"Hf": {"Vzz_1e21_V_per_m2": 0.0}, "Fe": {"Vzz_1e21_V_per_m2": 0.0}, "Ni": {"Vzz_1e21_V_per_m2": -2.73, "asymmetry": 0.0, "Vzz_axis": "along ⟨111⟩", "isotope": "61Ni", "quadrupole_coupling_size_MHz": 10.7, "highest_NQR_line_MHz": 5.35}}}, "structure": {"cell": {"a": 6.674}, "sites": [["Hf", "4a", 0, 0, 0], ["Fe", "4c", 0.25, 0.25, 0.25], ["Ni", "16e", 0.624, 0.624, 0.624]], "relaxed_in": "r²SCAN", "starting_structure": "a calculated one from the Alexandria database"}, "ground_state": {"method": "r²SCAN", "program": "our DFT code", "energy_above_hull_meV_per_atom": 86, "magnetic_order": "ferromagnetic"}, "notes_on_the_results": {"notes": ["Among the atoms of Ni, Vzz lies along 4 different directions.", "By Löwdin's projections, Ni's d orbitals hold 8.82 electrons, and dxy + dx²−y² − (dxz + dyz)/2 − dz² is +0.04, with z along the axis of Vzz. These counts move charge from anions to cations, so they compare only between sites with like neighbours, and to about 0.03 electron. A positive imbalance makes Vzz more positive, but uneven p orbitals, which aren't counted, often outweigh it."]}, "run_times": {"this_property": ["Our DFT code, r²SCAN single point with electric field gradients, 2 runs (6 atoms, spin-polarised): 1.9 min (14×14×14 k-mesh) and 2.8 min (17×17×17 k-mesh) on 4 vCPUs (AMD EPYC).", "Our DFT code, r²SCAN single point (6 atoms, 11×11×11 k-mesh, spin-polarised): 68 s on 4 vCPUs (AMD EPYC).", "Together these used 23 vCPU-minutes."]}}